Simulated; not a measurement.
{"formula": "Tl2PbP2O7", "space_group": "R32", "property": "refractive index and optical absorption", "method": {"name": "r²SCAN with spin–orbit coupling, by independent particles, with the shift that would give HSE06's gap without the coupling, and without excitons, local fields or phonons", "program": "dft", "known_error": "In our tests it missed 15 measured gaps of compounds of Tl, Pb or Bi by 0.4 eV on average, mostly too low, and eight refractive indices were 4% too high."}, "notes": ["Each transition is smeared by 0.1 eV, which limits how well an onset is placed.", "Local fields, which are strong in a molecule or a molecular ion, would lower the index most along its bonds, and can halve the birefringence.", "The remaining notes are on the crystal's structure and ground state.", "The gap in r²SCAN is typically 20 to 30% too narrow, by our tests.", "With spin–orbit coupling a gap in r²SCAN is usually too narrow, so it needn't be nearer the real one than the gap without."], "values": {"refractive_index_at_long_wavelengths": 1.96, "electronic_permittivity": 3.83, "refractive_index_at_589_nm": 2.02, "refractive_index_at_589_nm_by_polarisation": {"across c": 2.05, "along c": 1.95}, "birefringence_at_long_wavelengths": 0.087, "birefringence_at_589_nm": 0.103, "abbe_number": 21, "onset_of_direct_absorption_at_1_per_μm_eV": 4.03, "onset_above_band_gap_eV": 0.67, "onset_of_direct_absorption_at_10_per_μm_eV": 4.43, "direct_absorption_at_589_nm_per_μm": 0, "efficiency_of_an_ideal_solar_cell_0.5_μm_thick_by_direct_absorption_percent": 0.0}, "structure": {"cell": {"a": 5.725, "c": 21.507}, "sites": [["Tl", "6c", 0, 0, 0.2005], ["Pb", "3a", 0, 0, 0], ["P", "6c", 0, 0, 0.4248], ["O", "3b", 0, 0, 0.5], ["O", "18f", 0.0442, 0.2763, 0.5933]], "relaxed_in": "r²SCAN", "starting_structure": "a calculated one from the Alexandria database"}, "ground_state": {"method": "r²SCAN", "program": "dft", "energy_above_hull_meV_per_atom": 49, "magnetic_order": "none"}, "notes_on_the_results": {"notes": ["Every transition is moved up by 0.66 eV, which without the coupling would make the least direct gap 4.62 eV, as in HSE06. The coupling narrows r²SCAN's least direct gap by 0.59 eV, to 3.37 eV, which the shift makes 4.03 eV. It narrows r²SCAN's band gap by 0.23 eV, and the same change turns the 3.59 eV in HSE06 into 3.36 eV.", "The polarisations' onsets lie close together: their spread, from where one reaches 1 per μm to where all do, is 0.03 eV.", "Up to 11 eV, the mean ε₂, smoothed by 0.1 eV, has peaks of 4.3 at 6.4 eV, 3.6 at 7.6 eV and 2.7 at 9.3 eV.", "Without the coupling, by the same functional and shift, absorption would reach 1 per μm at 4.62 eV, which is 1.03 eV above its band gap of 3.59 eV; the index at 589 nm would be 1.98; the Abbe number would be 24.6; a film's efficiency would be 0.0%."]}, "run_times": {"this_property": ["r²SCAN single point, 2 runs (12 atoms): 10 s (4×4×4 k-mesh) and 18 s (196 k-points) on 4 vCPUs (Intel Xeon).", "HSE06 single point with band energies (12 atoms, 4×4×4 k-mesh, bands at 2 k-points): 57 s on 16 vCPUs (Intel Xeon).", "r²SCAN+SOC single point with band energies (12 atoms, 4×4×4 k-mesh, with a search for the band edges over many further k-points): 15 s on 16 vCPUs (Intel Xeon).", "r²SCAN+SOC single point with independent-particle optics (12 atoms, 108 k-points, 6,912-point k-mesh for the optics, 176 bands): 12 min on 16 vCPUs (Intel Xeon).", "r²SCAN single point with independent-particle optics (12 atoms, 108 k-points, 6,912-point k-mesh for the optics, 88 bands): 1.7 min on 16 vCPUs (Intel Xeon).", "r²SCAN single point with independent-particle optics (12 atoms, 108 k-points, 88 bands, k·p interpolation between the k-points): 46 s on 4 vCPUs (Intel Xeon).", "Together these used 4.0 vCPU-hours."]}}